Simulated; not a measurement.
{"formula": "BaAuF6", "space_group": "P-1", "property": "effective masses", "method": {"name": "r²SCAN without spin–orbit coupling or phonons, as the bare bands' conductivity masses, averaged over each edge's carriers at 300 K", "program": "The DFT code and BoltzTraP2 26.3.1", "known_error": "We have no test on magnets or on bands as narrow as its electrons' and holes', whose masses depend strongly on the functional, and whose real carriers often hop as small polarons."}, "notes": ["A carrier's mass is the harmonic mean over directions.", "The distance to the next band is the least at one k-point, among the states within 0.1 eV of the edge.", "Spin–orbit coupling on its heavy atoms can change the masses markedly.", "The moments are held in their order, which a real crystal may have lost at 300 K. Another order, even of nearly the same energy, can halve or double a heavy mass.", "Values are capped at 50 mₑ. A heavier mass is only rough, and the interpolation's noise can make it far too light.", "The remaining notes are on the crystal's structure and ground state.", "r²SCAN can choose the wrong magnetic order, or give one to a crystal that really has none."], "caution": "Some of these results are doubtful; see the notes after them.", "values": {"electron_mass_mₑ": 26, "electron_masses_by_direction_mₑ": {"at 7° from [110]": 15, "at 15° from [1−11]": 40, "at 7° from [1−1−1]": 46}, "electron_density_of_states_mass_mₑ": 20, "effective_density_of_conduction_states_at_300_K_per_cm3": 2.2e+21, "distance_to_the_next_conduction_band_of_its_spin_eV": 0.02, "hole_mass_mₑ": 33, "hole_masses_by_direction_mₑ": {"at 10° from [011]": 19, "at 24° from a": 31, "at 13° from [1−11]": "over 50"}, "hole_density_of_states_mass_mₑ": 23, "effective_density_of_valence_states_at_300_K_per_cm3": 2.7e+21, "distance_to_the_next_valence_band_of_its_spin_eV": 1.21}, "structure": {"cell": {"a": 4.682, "b": 5.036, "c": 5.121, "alpha": 95.9, "beta": 98.36, "gamma": 98.04}, "sites": [["Ba", "1a", 0, 0, 0], ["Au", "1h", 0.5, 0.5, 0.5], ["F", "2i", 0.1544, 0.5599, 0.2688], ["F", "2i", 0.269, 0.1653, 0.5564], ["F", "2i", 0.4367, 0.7462, 0.851]], "relaxed_in": "r²SCAN", "starting_structure": "a calculated one from the Open Quantum Materials Database"}, "ground_state": {"method": "r²SCAN", "program": "dft", "energy_above_hull_meV_per_atom": 22, "magnetic_order": "antiferromagnetic"}, "notes_on_the_results": {"notes": ["Holes: 18.7 mₑ at 10° from [011], 31.0 at 24° from a and 220 at 13° from [1−11], with a harmonic mean of 33.2. Their density-of-states mass, with all bands and valleys, is 22.8 mₑ. At the edge's own wavevector, the next band of its spin lies 1.36 eV lower. Among the states within 0.1 eV of the edge, that vertical distance falls to about 1.21 eV.", "The gap of these bands, 1.24 eV, is well under HSE06's, 2.60, so their edges may be other states than the real ones, or have other shapes.", "The magnetic cell is twice as large as the crystal's primitive cell. That folds the bands, so the next band can be the same one, brought from another wavevector.", "The remaining notes are on the crystal's structure and ground state.", "Without a U, the gap in r²SCAN of a compound with moments on an open d shell can be several times too narrow."]}, "run_times": {"this_property": ["r²SCAN single point with band energies, 5 runs (16 atoms, 180 k-points, spin-polarised): from 20 s (bands at 2 k-points) to 88 s (bands at 320 k-points) on 16 vCPUs (AMD EPYC), summing to 4.5 min.", "BoltzTraP2, band interpolation and Boltzmann transport (16 atoms, 8 bands, 383 irreducible k-points): 5 s on 4 vCPUs (AMD EPYC).", "Together these used 72 vCPU-minutes."]}}